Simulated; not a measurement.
{"formula": "C15H10O6Zn", "space_group": "P2/c", "property": "spin–orbit splittings at the band edges", "method": {"name": "r²SCAN with spin–orbit coupling", "program": "dft", "known_error": "In our tests on 11 semiconductors with no atom heavier than tellurium, r²SCAN's split-off energies were typically 5% under the measured ones (in Carrier and Wei, arXiv:cond-mat/0403409), while its gaps are usually too narrow, and its spin splittings have had only one test against measurement (Sakano et al., arXiv:1205.3005)."}, "notes": ["The bands, and so the gap, were made self-consistent with spin–orbit coupling, with no atom moved.", "The crystal has an inversion, which with time reversal keeps every level twofold, so no band's spins are split.", "Coordinates of k are in the reciprocal axes of the conventional cell.", "The remaining notes are on the crystal's structure and ground state.", "The gap in r²SCAN+rVV10 is typically 20 to 30% too narrow, by our tests."], "values": {"r²SCAN_gap_without_the_coupling_eV": 2.73, "r²SCAN_gap_with_the_coupling_eV": 2.73, "valence_top_at": "zone-boundary point k = (0.5, 0, 0)", "conduction_bottom_at": "Γ", "valence_spin_splitting_meV": 0, "valence_spin_splitting_coefficient_α_eV_Å": 0, "conduction_spin_splitting_meV": 0, "conduction_spin_splitting_coefficient_α_eV_Å": 0}, "structure": {"cell": {"a": 14.415, "b": 6.365, "c": 6.894, "beta": 103.81}, "sites": [["Zn", "2e", 0, 0.1878, 0.25], ["H", "4g", 0.0287, 0.4073, 0.8606], ["H", "4g", 0.172, 0.4689, 0.1417], ["H", "4g", 0.3019, 0.0885, 0.4778], ["H", "4g", 0.3323, 0.3682, 0.7559], ["H", "4g", 0.461, 0.0704, 0.0961], ["C", "2f", 0.5, 0.4757, 0.25], ["C", "4g", 0.1309, 0.0863, 0.9778], ["C", "4g", 0.2272, 0.1804, 0.052], ["C", "4g", 0.2356, 0.3834, 0.1315], ["C", "4g", 0.309, 0.0683, 0.0406], ["C", "4g", 0.3248, 0.4735, 0.1969], ["C", "4g", 0.3985, 0.1581, 0.1088], ["C", "4g", 0.4073, 0.3617, 0.1875], ["O", "2e", 0, 0.497, 0.25], ["O", "2f", 0.5, 0.6685, 0.25], ["O", "4g", 0.0574, 0.1907, 0.9892], ["O", "4g", 0.1259, 0.0952, 0.4014]], "relaxed_in": "r²SCAN+rVV10", "starting_structure": "a measured one from the Crystallography Open Database"}, "ground_state": {"method": "r²SCAN+rVV10", "program": "dft", "energy_above_hull_meV_per_atom": 181, "magnetic_order": "none"}, "notes_on_the_results": {"notes": ["Without the coupling, neither edge is a threefold level that lies clear of the other bands, so no split-off energy is given.", "The remaining notes are on the crystal's structure and ground state.", "Its volume ends 5% smaller than in the measured structure from which it began. The calculation leaves out thermal and zero-point expansion."]}, "run_times": {"this_property": ["r²SCAN single point, 2 runs (64 atoms): 10 s (18 k-points) and 19 s (72 k-points) on 16 vCPUs (AMD EPYC).", "r²SCAN single point with band energies, 2 runs (64 atoms, 18 k-points): 13 s (bands at 11 k-points) and 28 s (bands at 69 k-points) on 16 vCPUs (AMD EPYC).", "r²SCAN+SOC single point with band energies (64 atoms, 18 k-points, with a search for the band edges over many further k-points): 33 s on 16 vCPUs (AMD EPYC).", "Together these used 27 vCPU-minutes."]}}